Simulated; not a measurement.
{"formula": "InAl3N4", "space_group": "Cm", "property": "point defect", "of": {"defect": "Mg on Al's site", "site": ["Al", "2a", 0.7546, 0, 0.0932]}, "method": {"name": "HSE06 supercell at one k-point, with the atoms held where r²SCAN left them after a search in PBEsol, and corrected for its size", "program": "VASP 6.6.1, with our DFT code for the band gap and the permittivities, and pydefect 0.10.1 for the correction", "known_error": "Only two deep acceptors' levels were checked, which were 0.06 and 0.13 eV deeper than measured."}, "notes": ["Only the nearest neighbours are listed, so longer bonds may be left out.", "The remaining notes are on the crystal's structure and ground state.", "The gap in r²SCAN is typically 20 to 30% too narrow, by our tests."], "caution": "Some of these results are doubtful; see the notes after them.", "structure": {"cell": {"a": 11.774, "b": 3.202, "c": 5.575, "beta": 117.84}, "sites": [["In", "2a", 0, 0, 0], ["Al", "2a", 0.2443, 0, 0.5813], ["Al", "2a", 0.4968, 0, 0.5036], ["Al", "2a", 0.7546, 0, 0.0932], ["N", "2a", 0.2037, 0, 0.2049], ["N", "2a", 0.4232, 0, 0.734], ["N", "2a", 0.6861, 0, 0.6944], ["N", "2a", 0.9375, 0, 0.2983]], "relaxed_in": "r²SCAN", "starting_structure": "an ordered model of a disordered alloy, made by putting other elements into a structure from the Materials Project or the Crystallography Open Database and relaxing it with the learned potential PET-OMat"}, "values": {"host_band_gap_eV": 3.5, "stable_charges": [0, -1], "further_charges_may_be_stable": true, "transition_levels": [{"charges": "0/-1", "above_valence_band_eV": null, "below_conduction_band_eV": null}]}, "ground_state": {"method": "r²SCAN", "program": "our DFT code", "energy_above_hull_meV_per_atom": 85, "magnetic_order": "none"}, "repeats": [{"of": "the study of a defect in HSE06", "report": ["Where the record gives no value, any figure that this repeat has for it isn't a value either.", "Our DFT code repeated one HSE06 run for each charge that counts, on the structure that was picked from VASP's runs, with its own PAW files. Counting from the valence-band top, it has (0/−1) not settled (not settled). VASP's values are in brackets. The gap, the step from the supercell's k-point to the true valence-band top and the permittivity weren't repeated. Our DFT code's orbitals weren't examined, so VASP's runs decide which states count.", "The repeat doesn't remove any doubt that the notes give."], "run_times": {"this_calculation": ["Our DFT code, HSE06 single point, 2 runs (72 atoms, 1 k-point): 29 s (charged cell) and 36 s on 16 vCPUs (AMD EPYC).", "pydefect, finite-size charge corrections: 2 s on 4 vCPUs (Intel Xeon).", "Our DFT code, r²SCAN single point with band energies (8 atoms, 225 k-points, bands at 26 k-points): 8 s on 4 vCPUs (AMD EPYC).", "Together these used 18 vCPU-minutes."]}}], "notes_on_the_results": {"notes": ["Charges from +1 to −1 were calculated, in a supercell of 72 atoms whose images lie 9.6 Å apart. There, at one mean-value k-point, away from Γ, VASP relaxed eight defect structures with PBEsol, and then, with r²SCAN, the best at each charge that the defect held. A relaxation stops, often at its first step in the second functional, once it is predicted to gain under 4 meV more in the first or 8 meV in the second, and that gain is counted. One that runs out of steps may have up to 50 meV left. The size correction (after Kumagai and Oba) uses a static permittivity of 8.7 to 9.7 by axis. Of three sites it is on the one that is lowest at a charge of −1, by 0.13 and 0.41 eV in PBEsol. Its other charges were started only there, and on another site its levels may differ.", "VASP then ran HSE06 on two of the defect's structures and on the perfect cell, with the atoms held. Those are the states that were stable in r²SCAN or might become so, and the hybrid hasn't tested any other charge. The valence-band top is the perfect cell's highest level, moved by r²SCAN's step from its k-point to the true top, and the gap of 3.5 eV is HSE06's by our DFT code.", "As the Fermi level rises through the gap, the defect's charge goes from 0 to −1. (0/−1) isn't settled: at a charge of 0, the search for a trapped hole found only one that has at most a quarter of its orbital on any one atom, and whose depth this method can't give. It isn't known whether the defect can turn positive.", "Counting from the valence-band top, the study from r²SCAN's energies, in the same gap, has (0/−1) not settled.", "At a charge of −1, it has 4 N at 2.05 to 2.14 Å, where Al had 4 N at 1.91 to 1.98 Å.", "In HSE06 some of the charge is in a band at a charge of 0, so that state is left out.", "These further numbers aren't settled. A state at a charge of 0 isn't counted, since some of the charge is in a band. If it is counted, then by HSE06's own states, at 0 and −1, (0/−1) lies 0.30 eV above the valence-band top. The energy of a hole in a wide orbital depends on the cell. At its one k-point, the perfect crystal's highest filled level lies 0.13 eV below the valence-band top, and the hole gains up to 0.16 eV by exchange with itself.", "HSE06 often makes so wide a gap too narrow, by a few tenths of an eV or, in the widest, by over 2 eV, so levels may lie further from one edge or both than is given, and one just inside the true gap may be missed."]}, "run_times": {"this_property": ["Our DFT code, r²SCAN single point (8 atoms, 96 k-points): 5 s on 4 vCPUs (AMD EPYC).", "Our DFT code, HSE06 single point with band energies (8 atoms, 108 k-points, bands at 1 k-point): 18 s on 16 vCPUs (AMD EPYC).", "Our DFT code, r²SCAN single point with band energies (8 atoms, 225 k-points, bands at 4 k-points): 6 s on 4 vCPUs (AMD EPYC).", "Our DFT code, r²SCAN DFPT Γ-point phonons, permittivity and Born charges with their ground state (8 atoms, 160 k-points, further k-points of its own for the field's response): 17 s on 16 vCPUs (AMD EPYC).", "pydefect, finite-size charge corrections, 14 runs: 2 to 3 s each on 4 vCPUs (Intel Xeon), summing to 29 s.", "Its runs, timed or not, include those on the perfect crystal, and the semilocal search for the defect's structures."]}}